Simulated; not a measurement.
{"molecule": "Ru(CO)4(thf)", "what": "How tetracarbonyl(tetrahydrofuran)ruthenium ionises, takes up an electron and breaks into ions, in the gas", "formula": "C8H8O5Ru", "ligands": {"CO": "carbonyl", "thf": "tetrahydrofuran"}, "about": "Each species is calculated as one molecule in vacuum, in its lowest form found. Molecules are chosen to fill series, and some have never been made.", "series": ["The ions of M(CO)4(thf), in the gas", "The ions of Ru(CO)4L (L neutral), in the gas", "Ions by the loss of CO from M(CO)4(thf), in the gas", "Ions by the loss of CO from Ru(CO)4L (L neutral), in the gas", "Ions by the loss of thf from M(CO)4(thf), in the gas", "Ions by the loss of L from Ru(CO)4L (L neutral), in the gas"], "method": {"program": "PySCF 2.15.1, with density fitting. Our own code converges most of its orbitals, by direct minimisation, moves the atoms, and does some of its sums in a faster order.", "structures": "Relaxed in ωB97X-D3(BJ) and def2-TZVP (def2-SVP on C and H past 12 atoms), with core potentials beyond Kr, and with diffuse s and p functions for an anion. Differences of its forces gave the harmonic vibrations. Hirshfeld's charges and spins rest on spherical, spin-restricted Hartree–Fock atoms in their ground configurations, with fractional fillings.", "search": "A neutral's shapes, conformers and spins were searched with the learned potential OrbMol-v2, and then with DFT. Each ion was relaxed in its likely spins, first in def2-SVP, from the neutral's structure, from forms that the potential proposed and, with up to 8 atoms, from stretched and bent ones. It's the lowest form that any start reached, even if its bonds changed. Other isomers weren't searched for, and may lie lower.", "energies": "Differences of single points on those structures, with all electrons and scalar relativity (X2C), in x2c-TZVPPall with diffuse s, p and d functions (on H, x2c-TZVPall with a diffuse s). Each electronic state is the lowest found in ωB97X-D3(BJ), and the other methods start from it. Open shells are unrestricted, and so is a singlet where that was found to lower it. The main method is ωB97M-V, whose VV10 term is added after convergence, and B2GP-PLYP is a double hybrid. Each species has the spin that is lowest in ωB97M-V, unless all three other functionals put another lower. PBE0, and r²SCAN more so, tend to spread a hole or an extra electron too widely, which makes such ions too stable. An anion counts only if it holds its electron, in ωB97M-V and at its own structure, since the energy of one that doesn't depends on the basis.", "shared_terms": "Every method's value includes the same spin–orbit shift, from two-component X2C with Boettger's screening, in a split-valence basis, with 30% exact and 70% non-collinear Slater exchange, whose spin part is scaled where a transition metal's spin would otherwise change. In tests that scaling itself lowered a state by up to 0.14 eV (2% of an ionisation energy), and which states had it isn't recorded. The shift can also miss much of a degenerate level's lowering, which matters most in small radicals of heavy metals. Adiabatic values and thresholds are for 0 K, with the same unscaled zero-point energies. Vertical ones have none. An affinity is positive where the anion lies below the neutral.", "neutrals_whose_search_was_refined_in_PBE0-D3(BJ)_in_dft": ["Ru(CO)4(thf)", "Ru(CO)3(thf)", "CO", "Ru(CO)4", "THF"]}, "checks_against_measurements": ["On 24 measured vertical ionisation energies of transition metals' compounds (d⁰ and d¹⁰ halides and oxides, metallocenes and two carbonyls), ωB97M-V is off by a mean of 0.22 eV (2.3%), which passes the limit of 5% that was set beforehand, as do its trends. It had no case like this one, so this counts as unchecked.", "On 23 measured adiabatic ionisation energies of transition metals' compounds (small oxides, carbonyls, Cp compounds and three monofluorides), ωB97M-V is off by a mean of 0.22 eV (2.9%), which passes the limit of 5% that was set beforehand, as do its trends. It had no case like this one, so this counts as unchecked.", "On 36 measured adiabatic electron affinities of transition metals' compounds (mostly oxides and carbonyls, with only two halides), ωB97M-V is off by a mean of 0.20 eV (9.8%), which passes the limit of 12% that was set beforehand, as do its trends. It had no case like this one, so this counts as unchecked.", "On 14 measured vertical detachment energies (two thirds of them of metal halides' closed-shell anions), ωB97M-V is off by a mean of 0.13 eV (2.7%), but that is too few to judge. It gave no value for 1 more. Its mean signed error is -2.0%, and its largest is 0.22 eV. Its differences between related molecules are 17% off, and 5 of the 5 that are clearly not zero have the right sign. The other methods' mean errors are PBE0-D3(BJ) 11.1% on 14, r²SCAN-D4 15.0% on 14, B2GP-PLYP-D3(BJ) 5.4% on 14, CCSD(T) 1.2% on 14.", "On 16 measured thresholds of dissociative ionisation (of halomethanes, three hydrides and three carbonyls), ωB97M-V is off by a mean of 0.25 eV (2.1%), which passes the limit of 3% that was set beforehand, as do its trends. It had no case like this one, so this counts as unchecked.", "Vertical affinities and the other thresholds have no check of their own."], "check_of_the_search": "120 of these molecules, of up to 25 atoms, were drawn at random and calculated again from other starts, with twice the search. Of 63 main-group ones, 59 kept their ionisation energies and adiabatic affinity within 0.05 eV (about 0.5% of an ionisation energy), and in 1 a value changed by over 0.2 eV or only one search found the ion. Of 57 with a transition metal, 54 kept their ionisation energies and adiabatic affinity within 0.05 eV (about 0.5% of an ionisation energy), and in none a value changed by over 0.2 eV or only one search found the ion.", "check_in_a_second_code": "Psi4 1.11 repeated ωB97M-V's single points for 56 small molecules drawn at random, from its own first guess and with no search for the electronic state. Of 99 adiabatic ionisation energies and affinities, 88 agree within 0.02 eV (about 0.2% of an ionisation energy, or 1% of an affinity), and 9 differ by over 0.1 eV. In 8 of those Psi4's total energies are the higher, as they would be if it stopped in a higher state. The median difference is 0.3 meV. ", "doubts": ["Some of these results are doubtful; see the notes after them."], "ionisation": {"vertical_ionisation_energy": {"eV": {"ωB97M-V": 7.51, "PBE0-D3(BJ)": 7.63, "r²SCAN-D4": 7.7, "B2GP-PLYP-D3(BJ)": 7.87}, "agreement": "They agree on its sign, and span 0.36 eV (5% of ωB97M-V's).", "of_which_eV": {"spin–orbit": -0.02}}, "adiabatic_ionisation_energy": {"eV": {"ωB97M-V": 6.48, "PBE0-D3(BJ)": 6.65, "r²SCAN-D4": 6.8, "B2GP-PLYP-D3(BJ)": 6.89}, "agreement": "They agree on its sign, and span 0.41 eV (6% of ωB97M-V's).", "of_which_eV": {"zero-point": 0.01, "spin–orbit": 0.0}}, "the_ion's_relaxation_from_the_neutral's_structure_in_ωB97M-V_eV": -1.06, "the_orbital_that_is_emptied_in_ωB97M-V": {"percent_on": {"Ru 4d": 50, "C 2p": 21, "O 2p": 14, "C 2s": 10, "beyond the free atoms' filled and partly filled shells": 5}, "rms_radius_Å": 1.8, "without_that_electron_it_is_a": "doublet"}}, "attachment": {"vertical_electron_affinity": {"eV": {"ωB97M-V": 0.03, "PBE0-D3(BJ)": 0.37, "r²SCAN-D4": 0.54, "B2GP-PLYP-D3(BJ)": -0.16}, "agreement": "They disagree on its sign, and span 0.70 eV.", "of_which_eV": {"spin–orbit": 0.0}}, "adiabatic_electron_affinity": {"the_ion_is": "loosely held pieces", "eV": {"ωB97M-V": 1.34, "PBE0-D3(BJ)": 1.62, "r²SCAN-D4": 1.72, "B2GP-PLYP-D3(BJ)": 1.59}, "agreement": "They agree on its sign, and span 0.38 eV (28% of ωB97M-V's).", "of_which_eV": {"zero-point": 0.07, "spin–orbit": 0.0}}, "anion's_vertical_detachment_energy": {"the_ion_is": "loosely held pieces", "eV": {"ωB97M-V": 2.51, "PBE0-D3(BJ)": 2.66, "r²SCAN-D4": 2.75, "B2GP-PLYP-D3(BJ)": 2.72}, "agreement": "They agree on its sign, and span 0.24 eV (10% of ωB97M-V's).", "of_which_eV": {"spin–orbit": 0.0}}, "the_ion's_relaxation_from_the_neutral's_structure_in_ωB97M-V_eV": -1.24, "the_extra_electron's_orbital_in_the_relaxed_anion_in_ωB97M-V": {"percent_on": {"C 2p": 43, "Ru 4d": 19, "O 2p": 19, "C 2s": 9, "beyond the free atoms' filled and partly filled shells": 8}, "rms_radius_Å": 2.1, "without_that_electron_it_is_a": "singlet"}, "notes": ["Ru(CO)4(thf)⁻ has 1 stretched or broken Ru–O bond (5.32 Å). Without the long bond, its pieces are C4O4Ru (Hirshfeld charge -0.92) and C4H8O (Hirshfeld charge -0.08).", "A spectrum is unlikely to show the adiabatic value, since that form is so unlike the neutral, and a barrier may lie between them."]}, "breaking": {"a_threshold_is": "The least energy that an electron has to bring, for two parts at rest in their lowest forms. An ion can appear later than that, since no barrier or rate of breaking is calculated, and attachment happens only at the molecule's resonances, which aren't calculated either. A negative threshold means that the step gives out energy. To break a bond into neutrals or an ion pair, an electron usually has to excite the molecule first, which can take several eV more than the energy given. Only the breaks that are listed were calculated, and another, such as one within a ligand or the loss of H2 or HX, may need less.", "breaks": [{"parts": [{"species": "Ru(CO)3(thf)", "name": "tricarbonyl(tetrahydrofuran)ruthenium", "spins": {"Ru(CO)3(thf)": "singlet", "Ru(CO)3(thf)⁺": "doublet", "Ru(CO)3(thf)⁻": "doublet"}, "in_ωB97M-V_eV": {"adiabatic ionisation energy": 6.32, "adiabatic electron affinity": 0.65}}, {"species": "CO", "name": "carbon monoxide", "spins": {"CO": "singlet", "CO⁺": "doublet"}, "in_ωB97M-V_eV": {"adiabatic ionisation energy": 14.21}, "notes": ["No form of CO⁻ was found that holds its electron and lies less than 1 eV above CO, in ωB97X-D3(BJ) and without zero-point energy."]}], "thresholds": [{"bond dissociation energy at 0 K": "Ru(CO)4(thf) → Ru(CO)3(thf) + CO", "eV": {"ωB97M-V": 1.05, "PBE0-D3(BJ)": 1.19, "r²SCAN-D4": 1.26, "B2GP-PLYP-D3(BJ)": 1.08}, "agreement": "They agree on its sign, and span 0.21 eV (20% of ωB97M-V's).", "of_which_eV": {"zero-point": -0.08, "spin–orbit": 0.0}}, {"dissociative ionisation": "e⁻ + Ru(CO)4(thf) → Ru(CO)3(thf)⁺ + CO + 2 e⁻", "eV": {"ωB97M-V": 7.37, "PBE0-D3(BJ)": 7.78, "r²SCAN-D4": 8.07, "B2GP-PLYP-D3(BJ)": 8.06}, "agreement": "They agree on its sign, and span 0.70 eV (9% of ωB97M-V's).", "of_which_eV": {"zero-point": -0.07, "spin–orbit": 0.0}, "dissociation_energy_of_Ru(CO)4(thf)⁺_into_these_in_ωB97M-V_eV": 0.89}, {"dissociative ionisation": "e⁻ + Ru(CO)4(thf) → Ru(CO)3(thf) + CO⁺ + 2 e⁻", "eV": {"ωB97M-V": 15.27, "PBE0-D3(BJ)": 15.16, "r²SCAN-D4": 15.1, "B2GP-PLYP-D3(BJ)": 15.1}, "agreement": "They agree on its sign, and span 0.17 eV (1% of ωB97M-V's).", "of_which_eV": {"zero-point": -0.07, "spin–orbit": 0.0}, "dissociation_energy_of_Ru(CO)4(thf)⁺_into_these_in_ωB97M-V_eV": 8.79}, {"dissociative attachment": "e⁻ + Ru(CO)4(thf) → Ru(CO)3(thf)⁻ + CO", "eV": {"ωB97M-V": 0.4, "PBE0-D3(BJ)": 0.38, "r²SCAN-D4": 0.3, "B2GP-PLYP-D3(BJ)": 0.15}, "agreement": "They agree on its sign, and span 0.25 eV (62% of ωB97M-V's).", "of_which_eV": {"zero-point": -0.15, "spin–orbit": 0.0}, "dissociation_energy_of_Ru(CO)4(thf)⁻_into_these_in_ωB97M-V_eV": 1.75}, {"ion pair": "e⁻ + Ru(CO)4(thf) → Ru(CO)3(thf)⁻ + CO⁺ + e⁻", "eV": {"ωB97M-V": 14.62, "PBE0-D3(BJ)": 14.36, "r²SCAN-D4": 14.14, "B2GP-PLYP-D3(BJ)": 14.18}, "agreement": "They agree on its sign, and span 0.48 eV (3% of ωB97M-V's).", "of_which_eV": {"zero-point": -0.14, "spin–orbit": 0.0}}]}, {"parts": [{"species": "Ru(CO)4", "name": "tetracarbonylruthenium", "spins": {"Ru(CO)4": "singlet", "Ru(CO)4⁺": "doublet", "Ru(CO)4⁻": "doublet"}, "in_ωB97M-V_eV": {"adiabatic ionisation energy": 7.14, "adiabatic electron affinity": 1.7}}, {"species": "THF", "name": "tetrahydrofuran", "spins": {"THF": "singlet", "THF⁺": "doublet"}, "in_ωB97M-V_eV": {"adiabatic ionisation energy": 9.22}, "notes": ["No form of THF⁻ was found that holds its electron and lies less than 1 eV above THF, in ωB97X-D3(BJ) and without zero-point energy."]}], "thresholds": [{"bond dissociation energy at 0 K": "Ru(CO)4(thf) → Ru(CO)4 + THF", "eV": {"ωB97M-V": 0.66, "PBE0-D3(BJ)": 0.6, "r²SCAN-D4": 0.71, "B2GP-PLYP-D3(BJ)": 0.71}, "agreement": "They agree on its sign, and span 0.11 eV (17% of ωB97M-V's).", "of_which_eV": {"zero-point": -0.06, "spin–orbit": 0.0}}, {"dissociative ionisation": "e⁻ + Ru(CO)4(thf) → Ru(CO)4⁺ + THF + 2 e⁻", "eV": {"ωB97M-V": 7.8, "PBE0-D3(BJ)": 8.07, "r²SCAN-D4": 8.42, "B2GP-PLYP-D3(BJ)": 8.5}, "agreement": "They agree on its sign, and span 0.70 eV (9% of ωB97M-V's).", "of_which_eV": {"zero-point": -0.05, "spin–orbit": 0.0}, "dissociation_energy_of_Ru(CO)4(thf)⁺_into_these_in_ωB97M-V_eV": 1.32}, {"dissociative ionisation": "e⁻ + Ru(CO)4(thf) → Ru(CO)4 + THF⁺ + 2 e⁻", "eV": {"ωB97M-V": 9.88, "PBE0-D3(BJ)": 9.65, "r²SCAN-D4": 9.62, "B2GP-PLYP-D3(BJ)": 10.03}, "agreement": "They agree on its sign, and span 0.41 eV (4% of ωB97M-V's).", "of_which_eV": {"zero-point": -0.15, "spin–orbit": 0.0}, "dissociation_energy_of_Ru(CO)4(thf)⁺_into_these_in_ωB97M-V_eV": 3.4}, {"dissociative attachment": "e⁻ + Ru(CO)4(thf) → Ru(CO)4⁻ + THF", "eV": {"ωB97M-V": -1.04, "PBE0-D3(BJ)": -1.33, "r²SCAN-D4": -1.42, "B2GP-PLYP-D3(BJ)": -1.26}, "agreement": "They agree on its sign, and span 0.38 eV (37% of ωB97M-V's).", "of_which_eV": {"zero-point": -0.1, "spin–orbit": 0.0}, "dissociation_energy_of_Ru(CO)4(thf)⁻_into_these_in_ωB97M-V_eV": 0.3}, {"ion pair": "e⁻ + Ru(CO)4(thf) → Ru(CO)4⁻ + THF⁺ + e⁻", "eV": {"ωB97M-V": 8.18, "PBE0-D3(BJ)": 7.73, "r²SCAN-D4": 7.5, "B2GP-PLYP-D3(BJ)": 8.07}, "agreement": "They agree on its sign, and span 0.68 eV (8% of ωB97M-V's).", "of_which_eV": {"zero-point": -0.19, "spin–orbit": 0.0}}]}], "notes": ["In ωB97M-V the lowest dissociative ionisation here is e⁻ + Ru(CO)4(thf) → Ru(CO)3(thf)⁺ + CO + 2 e⁻, at 7.37 eV. It's the lowest in the other methods too.", "In ωB97M-V the lowest dissociative attachment here is e⁻ + Ru(CO)4(thf) → Ru(CO)4⁻ + THF, at -1.04 eV. It's the lowest in the other methods too."]}, "structures": [{"species": "Ru(CO)4(thf)", "spin": "singlet", "in_ωB97X-D3(BJ)": {"parts": [{"part": "Ru", "count": 1, "Hirshfeld_charge_e": 0.17}, {"part": "CO", "count": 3, "distances_Å": {"Ru–C": 1.945}, "Hirshfeld_charge_e": -0.12}, {"part": "CO", "count": 1, "distances_Å": {"Ru–C": 1.858}, "Hirshfeld_charge_e": -0.06}, {"part": "thf", "count": 1, "distances_Å": {"Ru–O": 2.194}, "Hirshfeld_charge_e": 0.21}], "angles_degrees": {"C–Ru–C": [91, 117, 121, 122], "C–Ru–O": [88, 89, 90, 179]}, "zero_point_energy_eV": 4.165, "atoms_Å": "Ru 0.000 0.000 0.000; C 0.300 0.382 -1.884; O 0.477 0.608 -2.995; C -0.373 1.419 1.286; O -0.561 2.251 2.051; C 1.823 0.121 0.343; O 2.947 0.198 0.547; C -0.042 -1.832 0.668; O -0.030 -2.905 1.069; C -4.120 -0.852 -1.456; C -3.991 0.653 -1.713; C -2.909 1.080 -0.723; O -2.145 -0.121 -0.446; C -2.678 -1.243 -1.179; H -4.547 -1.402 -2.306; H -4.744 -1.046 -0.569; H -4.930 1.203 -1.561; H -3.655 0.834 -2.746; H -2.223 1.842 -1.118; H -3.319 1.431 0.237; H -2.557 -2.136 -0.551; H -2.095 -1.374 -2.107"}}, {"species": "Ru(CO)4(thf)⁺", "spin": "doublet", "⟨S²⟩_in_ωB97M-V": 0.75, "spins_relaxed": ["doublet", "quartet"], "starts_relaxed": {"by the learned potential": 25, "by DFT": 4}, "in_ωB97X-D3(BJ)": {"parts": [{"part": "Ru", "count": 1, "Hirshfeld_charge_e": 0.33, "Hirshfeld_spin": 0.68}, {"part": "CO", "count": 2, "distances_Å": {"Ru–C": 1.99}, "Hirshfeld_charge_e": 0.11, "Hirshfeld_spin": 0.08}, {"part": "CO", "count": 1, "distances_Å": {"Ru–C": 1.909}, "Hirshfeld_charge_e": 0.07, "Hirshfeld_spin": 0.06}, {"part": "CO", "count": 1, "distances_Å": {"Ru–C": 1.986}, "Hirshfeld_charge_e": 0.08, "Hirshfeld_spin": 0.07}, {"part": "thf", "count": 1, "distances_Å": {"Ru–O": 2.135}, "Hirshfeld_charge_e": 0.31, "Hirshfeld_spin": 0.03}], "angles_degrees": {"C–Ru–C": [90, 94, 95, 96, 169], "C–Ru–O": [88, 89, 96, 169]}, "zero_point_energy_eV": 4.17, "atoms_Å": "Ru 0.000 0.000 0.000; C 0.504 -0.411 -1.881; O 0.779 -0.666 -2.946; C -0.577 0.776 1.742; O -0.917 1.187 2.736; C 1.812 0.464 0.385; O 2.889 0.724 0.617; C 0.173 -1.861 0.673; O 0.342 -2.902 1.078; C -4.154 -0.896 -1.288; C -4.038 0.600 -1.599; C -2.902 1.046 -0.691; O -2.057 -0.139 -0.552; C -2.701 -1.312 -1.130; H -4.658 -1.463 -2.083; H -4.704 -1.060 -0.349; H -4.965 1.154 -1.397; H -3.770 0.758 -2.656; H -2.285 1.857 -1.104; H -3.249 1.323 0.318; H -2.541 -2.152 -0.440; H -2.218 -1.530 -2.097"}}, {"species": "Ru(CO)4(thf)⁻", "spin": "doublet", "⟨S²⟩_in_ωB97M-V": 0.76, "starts_relaxed": {"by the learned potential": 18, "by DFT": 2}, "in_ωB97X-D3(BJ)": {"parts": [{"part": "Ru", "count": 1, "Hirshfeld_charge_e": 0.07, "Hirshfeld_spin": 0.33}, {"part": "CO", "count": 2, "distances_Å": {"Ru–C": 1.885}, "Hirshfeld_charge_e": -0.25, "Hirshfeld_spin": 0.09}, {"part": "CO", "count": 2, "distances_Å": {"Ru–C": 1.921}, "Hirshfeld_charge_e": -0.24, "Hirshfeld_spin": 0.23}, {"part": "thf", "count": 1, "distances_Å": {"Ru–O": 5.316}, "Hirshfeld_charge_e": -0.08, "Hirshfeld_spin": 0.01}], "angles_degrees": {"C–Ru–C": [97, 98, 121, 148], "C–Ru–O": [57, 68, 86, 126]}, "zero_point_energy_eV": 4.096, "atoms_Å": "Ru 0.000 0.000 0.000; C -0.216 -1.835 0.375; O -0.217 -2.956 0.682; C 1.426 0.972 0.750; O 2.345 1.461 1.269; C -1.387 0.672 1.147; O -2.215 1.072 1.853; C 0.706 -0.162 -1.774; O 1.160 -0.273 -2.837; C 3.298 -2.473 -0.391; C 4.200 -1.233 -0.556; C 4.845 -1.061 0.838; O 4.553 -2.251 1.570; C 3.257 -2.655 1.126; H 2.297 -2.324 -0.817; H 3.754 -3.358 -0.864; H 4.957 -1.384 -1.342; H 3.609 -0.346 -0.826; H 5.940 -0.948 0.810; H 4.411 -0.188 1.358; H 2.477 -2.008 1.570; H 3.090 -3.692 1.455"}}], "notes_on_the_results": {"doubts": ["ωB97M-V lies 0.41 eV outside the other functionals' range for e⁻ + Ru(CO)4(thf) → Ru(CO)3(thf)⁺ + CO + 2 e⁻, so the main value is unsure. In smaller compounds of transition metals where it did so, CCSD(T) usually lay towards the others.", "In B2GP-PLYP-D3(BJ), Ru(CO)4(thf)⁻ at the neutral's structure slid away from the electronic state that it started in."]}, "run_times": ["ωB97X-D3(BJ) relaxations of a neutral species, with its vibrations, and its single points in four functionals and with spin–orbit coupling, and its ions at that structure, its Hartree–Fock orbitals and its dipole in small fields, in PySCF, 2 runs (20 to 22 atoms): 1,508 to 1,984 s each on 16 vCPUs (AMD EPYC).", "search over the ions' shapes, conformers and spins, with the learned potential OrbMol-v2, 4 runs (9 to 22 atoms): 23 to 140 s each on 4 vCPUs (AMD EPYC, Intel Xeon).", "ωB97X-D3(BJ) relaxations of a cation, with its vibrations, and its single points in four functionals and with spin–orbit coupling, in PySCF, 2 runs (20 to 22 atoms): 1,772 to 3,114 s each on 16 vCPUs (AMD EPYC, Intel Xeon).", "ωB97X-D3(BJ) relaxations of an anion, with its vibrations, and its single points in four functionals and with spin–orbit coupling, in PySCF, 2 runs (20 to 22 atoms): 2,296 to 2,976 s each on 16 vCPUs (AMD EPYC).", "ωB97X-D3(BJ) relaxations of a neutral species, with its vibrations, and its single points in four functionals and with spin–orbit coupling, and its ions at that structure, its Hartree–Fock orbitals and its dipole in small fields, in PySCF, 2 runs (2 to 13 atoms): 21 to 278 s each on 4 vCPUs (AMD EPYC).", "ωB97X-D3(BJ) relaxations of a cation, with its vibrations, and its single points in four functionals and with spin–orbit coupling, in PySCF, 2 runs (2 to 13 atoms): 26 to 252 s each on 4 vCPUs (AMD EPYC).", "ωB97X-D3(BJ) relaxations of an anion, in PySCF, 2 runs (2 to 13 atoms): 14 to 40 s each on 4 vCPUs (AMD EPYC, Intel Xeon).", "ωB97X-D3(BJ) relaxations of a neutral species, with its vibrations, and its single points in four functionals and with spin–orbit coupling, and its ions at that structure, its Hartree–Fock orbitals and its dipole in small fields, in PySCF (9 atoms): 1,235 s on 8 vCPUs (AMD EPYC).", "ωB97X-D3(BJ) relaxations of a cation, with its vibrations, and its single points in four functionals and with spin–orbit coupling, in PySCF (9 atoms): 1,551 s on 8 vCPUs (AMD EPYC).", "ωB97X-D3(BJ) relaxations of an anion, with its vibrations, and its single points in four functionals and with spin–orbit coupling, in PySCF (9 atoms): 1,226 s on 8 vCPUs (AMD EPYC)."]}